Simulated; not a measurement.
{"formula": "Rh2O3", "space_group": "R-3c", "property": "relaxed structure and ground state", "method": {"name": "rev-vdW-DF2", "program": "VASP 6.6.1", "in_general": "The crystal is relaxed with density functional theory in VASP, a plane-wave PAW code, using rev-vdW-DF2, a nonlocal van der Waals functional, with spin. DFT starts from a learned potential's guess (PET-MAD or PET-OMat) where that lies near the starting structure, and from the starting structure too where the guess goes far. A few collinear magnetic orders are tried wherever a moment survives, and the relaxation keeps the starting symmetry unless such an order lowers it. All this is at 0 K, for perfectly ordered crystals, without zero-point energy, spin–orbit coupling or a Hubbard U. VASP gives the energies, forces and stresses, and our own optimiser moves the atoms and the cell, with the stress corrected for the finite cutoff."}, "structure": {"cell": {"a": 5.159, "c": 13.88}, "sites": [["Rh", "12c", 0, 0, 0.1503], ["O", "18e", 0.2995, 0, 0.25]], "relaxed_in": "rev-vdW-DF2", "starting_structure": "a calculated one from the Materials Project", "before_relaxation": {"space_group": "R-3c", "cell": {"a": 5.143, "c": 13.887}, "sites": [["Rh", "12c", 0, 0, 0.1508], ["O", "18e", 0.2999, 0, 0.25]]}}, "values": {"volume_Å3_per_atom": 10.67, "density_g_per_cm3": 7.9, "formation_energy_eV_per_atom": -0.816, "band_gap_eV": 0.61, "least_direct_gap_eV": 0.88, "magnetic_order": "none"}, "notes_on_the_results": {"notes": ["Relaxed Rh₂O₃: space group R-3c, 10 atoms in the primitive cell, 10.67 Å³ per atom, 7.90 g/cm³", "Neighbours: Rh has 6 O (3 at 2.04 and 3 at 2.07 Å) [RhO₆ octahedron, angles 80 to 101°]. O has 4 Rh (2 at 2.04 and 2 at 2.07 Å). The shortest Rh–Rh distance is 2.77 Å.", "Formation energy: −0.816 eV per atom, from fcc Rh (space group Fm-3m) and O₂ molecules.", "Magnetism: no moments survive from a start with parallel spins.", "Band gap (rev-vdW-DF2): 0.61 eV, indirect, from Γ to the zone-boundary point k = (0, 0.5, 1). The least direct gap is 0.88 eV, at a point near k = (0, 0.18, 0.18). Here k is in the reciprocal axes of the conventional cell."]}, "run_times": {"this_calculation": ["VASP, rev-vdW-DF2 single point, 2 runs (10 atoms): 41 s (50 k-points, spin-polarised, light settings) and 52 s (6×6×6 k-mesh) on 16 vCPUs (Intel Xeon).", "The learned potential PET-OMat, finite-difference Hessian to precondition DFT's relaxation (10 atoms): 9 s on 4 vCPUs (Intel Xeon).", "VASP, rev-vdW-DF2 relaxation (10 atoms, 108 k-points, 3 steps): 83 s on 16 vCPUs (Intel Xeon).", "VASP, rev-vdW-DF2 single point with band energies (10 atoms, 6×6×6 k-mesh, bands at 189 k-points): 2.4 min on 16 vCPUs (AMD EPYC).", "Together these used 85 vCPU-minutes."]}}